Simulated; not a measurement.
{"formula": "Ba2ZnZrS5", "space_group": "Cmc2_1", "property": "effective masses", "method": {"name": "r²SCAN+rVV10 without spin–orbit coupling or phonons, as the bare bands' conductivity masses, averaged over each edge's carriers at 300 K", "program": "The DFT code and BoltzTraP2 26.3.1", "known_error": "In our tests against HSE06 with spin–orbit coupling, r²SCAN's mean masses were 8% off for the electrons of 12 semiconductors and 13% off for the holes of nine, which were mostly too light."}, "notes": ["A carrier's mass is the harmonic mean over directions.", "The distance to the next band is the least at one k-point, among the states within 0.1 eV of the edge.", "Coordinates of k are in the reciprocal axes of the conventional cell.", "The remaining notes are on the crystal's structure and ground state.", "The gap in r²SCAN+rVV10 is typically 20 to 30% too narrow, by our tests."], "structure": {"cell": {"a": 3.963, "b": 17.829, "c": 12.6}, "sites": [["Ba", "4a", 0, 0.1123, 0], ["Ba", "4a", 0, 0.1271, 0.3777], ["Zn", "4a", 0, 0.4436, 0.2421], ["Zr", "4a", 0, 0.2084, 0.6739], ["S", "4a", 0, 0.0606, 0.6435], ["S", "4a", 0, 0.2885, 0.0398], ["S", "4a", 0, 0.307, 0.3119], ["S", "4a", 0, 0.3465, 0.6854], ["S", "4a", 0, 0.4991, 0.4026]], "relaxed_in": "r²SCAN+rVV10", "starting_structure": "a calculated one from the Alexandria database"}, "values": {"electron_mass_mₑ": 0.63, "electron_masses_by_direction_mₑ": {"along a": 0.28, "along c": 1.0, "along b": 6.0}, "electron_density_of_states_mass_mₑ": 0.99, "effective_density_of_conduction_states_at_300_K_per_cm3": 2.5e+19, "conduction_bottom_at": "zone-boundary point k = (0, 1, 0)", "distance_to_the_next_conduction_band_eV": 0.24, "hole_mass_mₑ": 1.5, "hole_masses_by_direction_mₑ": {"along a": 1.1, "along c": 1.4, "along b": 2.3}, "hole_density_of_states_mass_mₑ": 1.6, "effective_density_of_valence_states_at_300_K_per_cm3": 5e+19, "valence_top_at": "Γ", "distance_to_the_next_valence_band_eV": 0.0}, "ground_state": {"method": "r²SCAN+rVV10", "program": "dft", "energy_above_hull_meV_per_atom": 24, "magnetic_order": "none"}, "run_times": {"this_property": ["r²SCAN+rVV10 single point with band energies, 6 runs (18 atoms, 24 k-points): from 19 s (bands at 34 k-points) to 53 s (bands at 320 k-points) on 16 vCPUs (AMD EPYC), summing to 3.9 min.", "BoltzTraP2, band interpolation and Boltzmann transport (18 atoms, 7 bands, 478 irreducible k-points): 17 s on 4 vCPUs (AMD EPYC).", "Together these used 63 vCPU-minutes."]}}